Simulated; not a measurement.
{"formula": "Y12Al7As", "space_group": "I4/mcm", "property": "relaxed structure and formation energy", "method": {"name": "r²SCAN", "program": "dft", "known_error": "On alloys and other crystals with few anions or none in our tests, it missed measured formation enthalpies by 0.05 eV per atom and volumes by 1.5% on average. Its competing phases and elements may have used any of our builds. Put on one zero, their energies agreed within 0.13 meV per atom in nine of ten, but about one magnetic run in fifty ended in another state."}, "notes": ["A learned potential took the relaxation's first steps, and DFT finished it. No distortion of lower symmetry was looked for, except any that an order of spins or orbitals brings, so the crystal may be unstable against one.", "The hull is built from a list of measured and predicted phases of these elements, in the same method. Most of those were relaxed by a learned potential and then loosely by DFT, which in a few left the potential's cell as it was.", "In our tests the cohesive energies of 22 transition metals missed by 0.4 eV per atom on average, and a compound carries its elements' errors in proportion.", "The states at the Fermi level are averaged over about 0.1 eV.", "A label such as Y1 counts that element's sites, in the structure's order.", "The formation energy is relative to hcp Y (ferromagnetic in r²SCAN, unlike the real metal; the moments lower that metal by about 40 meV per Y atom), fcc Al and black As (not its usual form).", "Our list of phases has no other structure of this formula, so none was compared."], "caution": "Some of these results are doubtful; see the notes after them.", "structure": {"cell": {"a": 11.676, "c": 15.343}, "sites": [["Y", "8g", 0, 0.5, 0.1474], ["Y", "8h", 0.1709, 0.6709, 0], ["Y", "32m", 0.0652, 0.2007, 0.1365], ["Al", "4c", 0, 0, 0], ["Al", "8h", 0.3811, 0.8811, 0], ["Al", "16l", 0.1785, 0.6785, 0.2031], ["As", "4a", 0, 0, 0.25]], "relaxed_in": "r²SCAN", "before_relaxation": {"source": "a guess, made by putting other elements into another crystal's structure, and relaxing or resizing it with learned potentials", "space_group": "I4/mcm", "cell": {"a": 11.645, "c": 15.414}, "sites": [["Y", "8g", 0, 0.5, 0.1465], ["Y", "8h", 0.1711, 0.6711, 0], ["Y", "32m", 0.0651, 0.2003, 0.1377], ["Al", "4c", 0, 0, 0], ["Al", "8h", 0.3805, 0.8805, 0], ["Al", "16l", 0.1782, 0.6782, 0.2023], ["As", "4a", 0, 0, 0.25]]}}, "values": {"formation_energy_eV_per_atom": -0.534, "energy_above_hull_meV_per_atom": 0, "cohesive_energy_eV_per_atom": 4.41, "band_gap_eV": 0.0, "states_at_fermi_level_per_eV_per_atom": 0.44, "unenhanced_sommerfeld_coefficient_mJ_per_K2_per_mol_of_atoms": 1.04, "density_g_per_cm3": 4.23, "volume_Å3_per_atom": 26.15, "magnetic_order": "ferromagnetic", "kind_of_order_is_decided_in_this_method": false, "net_moment_μB_per_formula_unit": 1.06, "dimensions_of_bonding": 3, "is_polar": false, "nearest_neighbours_Å": {"Al–Al": 2.76, "Y–Al": 3.0, "Y–As": 3.02}, "neighbours": {"Y1": "6 Al (2 at 3.00, 2 at 3.07 and 2 at 3.74 Å) and 7 Y (1 at 3.15, 4 at 3.58 and 2 at 3.62 Å)", "Y2": "5 Al (2 at 3.12, 2 at 3.44 and 1 at 3.47 Å) and 10 Y (2 at 3.62, 4 at 3.74 and 4 at 3.77 Å)", "Y3": "1 As at 3.02 Å, 5 Al at 3.04 to 3.34 Å and 7 Y at 3.48 to 3.87 Å", "Al1": "8 Y at 3.23 Å [cube]", "Al2": "9 Y (6 at 3.00 to 3.04 and 3 at 3.44 to 3.47 Å)", "Al3": "1 Al at 2.76 Å and 9 Y at 3.07 to 3.74 Å", "As": "8 Y at 3.02 Å [AsY₈ square antiprism]"}, "lowest_mixture_of_other_formulas": [{"formula": "Y3Al2", "space_group": "I4/mcm", "share_of_atoms": 0.75, "formation_energy_eV_per_atom": -0.4, "structure_is_by_analogy": true}, {"formula": "Y2Al", "space_group": "Pnma", "share_of_atoms": 0.15, "formation_energy_eV_per_atom": -0.336, "structure_is_from": "the Materials Project"}, {"formula": "YAs", "space_group": "Fm-3m", "share_of_atoms": 0.1, "formation_energy_eV_per_atom": -1.816, "structure_is_from": "the Materials Project"}], "energy_above_that_mixture_meV_per_atom": -2}, "notes_on_the_results": {"notes": ["The relaxed crystal is itself among the listed phases, one built by analogy with a form of Y₁₂Al₇Si.", "The magnetic order is undecided, since the lowest states are too close to rank with confidence. DFT often gives a metal weak moments that the real one lacks, so this one's may not be real."]}, "run_times": {"relaxation_and_ground_state": ["The learned potential PET-MAD, first guess at the structure, which DFT may not use (40 atoms): 11 s on 4 vCPUs (AMD EPYC).", "r²SCAN single point (40 atoms, 2×2×2 k-mesh, spin-polarised): 68 s on 4 vCPUs (Intel Xeon).", "r²SCAN single point, 12 runs: from 12 s (40 atoms, 45 k-points, light settings) to 2.8 min (80 atoms, 3×3×3 k-mesh, spin-polarised, light settings) on 16 vCPUs (Intel Xeon), summing to 14 min.", "r²SCAN relaxation, 2 runs (40 atoms, 75 k-points): 30 s (4 steps) and 2.5 min (spin-polarised, 5 steps) on 16 vCPUs (Intel Xeon).", "r²SCAN single point with band energies (40 atoms, 5×5×5 k-mesh, bands at 37 k-points, spin-polarised): 1.9 min on 16 vCPUs (Intel Xeon).", "Together these used 5.2 vCPU-hours."]}}